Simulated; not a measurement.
{"formula": "La6InSb", "space_group": "P4/mmm", "property": "orbital make-up of the electronic states", "method": {"name": "r²SCAN, with Löwdin's projections of the states", "program": "our DFT code", "known_error": "In our tests on 61 crystals, our DFT code and VASP agreed within 0.05 eV on a centre and 1 point on a share nine times in ten, but another choice of orbitals often changes a share by 10 to 60% of itself, and typically moves a centre by 0.1 eV, or by 0.3 for an early metal's d and 0.7 for a metal's p."}, "notes": ["Our DFT code projects the states on free atoms' orbitals, made orthogonal by Löwdin's method, and our own script averages over energy, so counts and shares are approximate.", "A shell's centre is the mean energy of the middle 80% of its filled states, over all its element's atoms, and its marks are the means around their 10% and 90% points. Its count includes its share of the bonds, so a formally empty shell has one too.", "Energies are from the Fermi level, and states are counted down to −12 eV, or −17 for La 5d, In 5s, In 5p, Sb 5s and Sb 5p. A shell may have gaps between its marks, so its centre is a mean and needn't be a level. Weight in a distant band can pull a mark far out, and the centre too.", "Densities of states are of both spins, and are converged to about 5%, except beside narrow peaks and in dips. Those at the Fermi level are averaged over about 0.1 eV, so beside a steep edge they take in its tail.", "The rest of the states lies in shells that aren't named, such as most elements' outer s, or in no orbital, as between the atoms. Most metals' empty p shells aren't projected on, so their neighbours' counts and shares take in part of that weight.", "The d shell of La is wide enough to take in part of the neighbours' states, so its weight in the filled states and at the Fermi level can be too high.", "The f shell of La is empty in the free atom, so its count is mixed in from other states, and its weight in the filled states and at the Fermi level depends much on the projection.", "These states are calculated without spin–orbit coupling, which would split In 5p and Sb 5p.", "The remaining notes are on the crystal's structure and ground state.", "r²SCAN can give a metal moments that are too large, or that the real one lacks, and can choose the wrong order."], "structure": {"cell": {"a": 5.05, "c": 10.073}, "sites": [["La", "1a", 0, 0, 0], ["La", "1b", 0, 0, 0.5], ["La", "4i", 0, 0.5, 0.2531], ["In", "1c", 0.5, 0.5, 0], ["Sb", "1d", 0.5, 0.5, 0.5]], "relaxed_in": "r²SCAN", "starting_structure": "a calculated one from the Alexandria database"}, "values": {"filled_shells": {"La 5d": {"electrons_per_atom": 2.3, "centre_eV": -1.2, "lower_mark_eV": -3.8, "upper_mark_eV": -0.2}, "La 4f": {"electrons_per_atom": 0.1, "centre_eV": -0.86, "lower_mark_eV": -2.8, "upper_mark_eV": -0.1}, "In 5s": {"electrons_per_atom": 1.2, "centre_eV": -5.24, "lower_mark_eV": -5.5, "upper_mark_eV": -4.5}, "In 5p": {"electrons_per_atom": 2.2, "centre_eV": -1.18, "lower_mark_eV": -2.0, "upper_mark_eV": -0.5}, "Sb 5s": {"electrons_per_atom": 1.5, "centre_eV": -9.45, "lower_mark_eV": -9.6, "upper_mark_eV": -9.3}, "Sb 5p": {"electrons_per_atom": 3.5, "centre_eV": -2.86, "lower_mark_eV": -3.4, "upper_mark_eV": -1.9}}, "states_at_the_fermi_level_per_eV_per_atom": 1.19, "mean_states_per_eV_per_atom_in_ranges_from_the_fermi_level": {"−1.5 to 0 eV": 1.11, "−0.3 to 0 eV": 1.18, "0 to 0.3 eV": 1.19, "0 to 1.5 eV": 1.36}, "shares_at_the_fermi_level_percent": {"La 5d": 78, "La 4f": 9, "In 5p": 4, "Sb 5p": 2, "the rest": 7}, "states_at_the_fermi_level_per_eV_per_atom_of_its_element": {"La 5d": 1.23, "La 4f": 0.14, "In 5s": 0.016, "In 5p": 0.4, "Sb 5s": 0.012, "Sb 5p": 0.19}}, "ground_state": {"method": "r²SCAN", "program": "our DFT code", "energy_above_hull_meV_per_atom": 51, "magnetic_order": "ferromagnetic"}, "notes_on_the_results": {"notes": ["Within 1.5 eV of the Fermi level the density of states, per eV and atom and averaged over about 0.1 eV, is highest (1.78) at the upper end of that range. Within 1.5 eV of the Fermi level it is lowest (0.85) at −0.60 eV."]}, "run_times": {"this_property": ["Our DFT code, r²SCAN single point with density of states, 2 runs (8 atoms, 1,183-point k-mesh for the density of states, spin-polarised): 40 s (196 k-points) and 74 s (726 k-points) on 16 vCPUs (AMD EPYC)."]}}